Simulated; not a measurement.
{"formula": "YNi2Ga3", "space_group": "P6/mmm", "property": "optical response and colour of a metal", "method": {"name": "r²SCAN", "program": "dft", "known_error": "In our tests on 21 metals, its reflectance near 633 nm missed the measured one by 4 percentage points in the median, but by 19 to 28 in copper, TiN and AuAl₂, and in an earlier test by 38 in VN."}, "notes": ["The spectrum is that of independent particles, without local fields or spin–orbit coupling. The free electrons' damping isn't calculated, but taken as 0.1 eV. The transitions between bands are smeared by 0.1 eV, and their lifetimes, which would smooth peaks and dips, are left out.", "A reflectance is a flat surface's at normal incidence, and the colour is that of its mirror reflection in daylight. They and ε are means over polarisations. The film is free-standing and has that mean ε, and the sunlight is AM1.5G. The sphere is far smaller than the wavelength, and a value for a range is a mean over photon energy. The dip is the lowest clear local minimum from 390 to 750 nm, and its place is only rough.", "The lowest plasmon is taken as the first energy at which ε₁ rises through zero with an ε₂ under 2, or under 5 if that zero is sharp. The strongest peak of energy loss can lie far higher. Over 8 eV ε₁ often grazes zero, so the plasmon can be many eV wide, and another zero could have counted. Its energy hasn't been tested against measurement."], "values": {"unscreened_plasma_energy_of_free_electrons_eV": 3.82, "least_unscreened_plasma_energy_over_polarisations_eV": 3.61, "polarisation_of_plasmon_and_onset": "along c", "lowest_plasmon_eV": 14.77, "interband_onset_eV": null, "reflectance_percent": {"450 nm": 43, "550 nm": 46, "633 nm": 52, "650 nm": 52}, "permittivity_at_633_nm": {"ε1": -2.5, "ε2": 14}, "dip_in_reflectance": {"wavelength_nm": 400, "reflectance_percent": 39}, "interband_ε2": {"0.5 eV": 96, "0.75 eV": 54, "1 eV": 34, "1.25 eV": 20, "1.5 eV": 16, "2 eV": 14, "3 eV": 10, "5 eV": 9.6}, "plasmonic_quality_−ε1/ε2_at_633_nm": 0.17, "colour_CIELAB": {"L*": 75, "a*": 1, "b*": 5, "C*": 5}, "sunlight_absorbed_by_an_opaque_piece_percent": 41, "daylight_through_a_10_nm_film_percent": 33, "width_of_hyperbolic_range_eV": 0.0, "absorption_of_a_small_sphere_in_water_um2_per_um3": {"400 to 700 nm": 19, "700 to 1350 nm": 6.5}, "mean_interband_ε2_from_800_to_2500_nm": 40}, "structure": {"cell": {"a": 8.934, "c": 4.024}, "sites": [["Y", "1a", 0, 0, 0], ["Y", "2d", "1/3", "2/3", 0.5], ["Ni", "6l", 0.1827, 0.3654, 0], ["Ga", "3f", 0.5, 0, 0], ["Ga", "6k", 0.2921, 0, 0.5]], "relaxed_in": "r²SCAN", "starting_structure": "a calculated one from the Open Quantum Materials Database"}, "ground_state": {"method": "r²SCAN", "program": "dft", "energy_above_hull_meV_per_atom": 8, "magnetic_order": "none"}, "notes_on_the_results": {"notes": ["The free electrons' plasma energy is 3.82 eV (3.6 across c and 4.2 along c). The plasmon is given for light polarised along c, where the crystal conducts best. That polarisation's ε₁ first rises through zero at 2.00 eV, but with an ε₂ of 12 that is too damped to count as a plasmon. The lowest zero that is sharp, or has little loss, is the plasmon at 14.77 eV.", "For light polarised along c, the ε₂ of the transitions between bands is already over 1 at 0.3 eV, the lowest energy that is looked at, so no onset is given. A clear window, in which it stays under 1 just above the plasmon, is looked for only where the plasmon lies under 5 eV.", "At 633 nm, depending on the polarisation, it reflects 54% across c and 46% along c, a contrast of 8 points.", "The absorption of a small sphere of it in water has no strong, clear peak between 0.5 and 5 eV, but rises to 51 μm² per μm³ by 5 eV. The sphere's plasmon needs ε₁ near −3.5 and a small ε₂.", "From 2.00 eV to 2.88 eV, ε₁ is negative for one polarisation and positive for another, and that is the widest of several such stretches. But to count as hyperbolic it has to be larger in size than ε₂ in both, and no such range is 0.05 eV wide. Within that stretch it comes nearest at 2.16 eV, where ε is −2.7 + 13i across c and 2.5 + 12i along c."]}, "run_times": {"this_property": ["r²SCAN single point with independent-particle optics (18 atoms, 275 k-points, 260 bands, k·p interpolation between the k-points): 97 s on 4 vCPUs (AMD EPYC)."]}}